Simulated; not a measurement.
{"material": "amorphous SiO₂/largely crystalline HfO₂ with an oxide layer of 50% Al and 50% Zr", "family": "dipole layers between amorphous silica and largely crystalline hafnia", "design": {"dopant": "Al", "codopant": "Zr", "share": 50}, "added_cations_1e14_per_cm2": {"Al": 3.63, "Zr": 3.63}, "method": "Learned potentials made this structure. NEP89 quenched the two films, and PET-MAD relaxed them, and then, with every mass set to 25 u, melted the middle of the stack at 5000 K, held it at 3200 K for 4.5 ps, cooled it to 1400 K in 9 ps and then to 100 K, and relaxed it. r²SCAN at 500 eV (PAW, Γ point, dipole correction) then relaxed it for up to 12 steps, towards 0.12 eV/Å. Atoms tagged 0 stayed where the potentials put them, and those tagged 2 moved as one body. The undoped stacks' and crystalline oxides' values were calculated beforehand in the DFT code, with the same PAW files. A threshold shift is the vacuum step of a blank, which is the same stack with a layer of HfO₂, less this stack's.", "check_against_measurements": "This method missed its check: for six elements, differences between mean shifts were 0.32 V off, where 0.25 was allowed and predicting no change gives 0.44. That supports a large change's direction, and not its size. The other quantities are unchecked. Measured with Al alone, in other stacks: +40 mV for each 10¹⁴/cm² (Suarez-Segovia et al., IEEE Electron Device Letters), and +0.12 V for 0.56 nm of its oxide (Zheng et al., IEEE Transactions on Electron Devices, 2022). No measured shift was compared for Zr.", "limits": "There is no silicon channel, gate metal or fixed charge, and the layer was put at the interface by hand. The potentials have no explicit long-range electrostatics. PET-MAD's energies favour large dipoles more than r²SCAN's do, so it probably exaggerates differences between layers. The slab's free faces can set its gap. The melt's height is fixed by an assumed volume for each oxide, which the added thickness mostly repeats.", "note": "This is one small glass. Its step scatters from glass to glass by 0.6 to 1.2 V, depending on the layer, so only the mean of many is a prediction. A state's shares are as the DFT code divides it among the atoms, and another division would give other shares.", "zero_of_the_shifts": "The blank only adds HfO₂ to HfO₂, which should shift nothing, yet its vacuum step lies 0.26 ± 0.05 V from that of the stack with no layer, for an unknown cause. So the zero of these shifts is unsure by about that much, and those from the blank were mostly more negative than the measured ones.", "threshold_shift_of_all_cells_V": {"mean": 0.092, "standard_error": 0.076, "cells": 128, "mean_from_the_stack_with_no_layer": 0.357}, "r2SCAN": {"vacuum_step_hafnia_less_silica_eV": -2.117, "slab_gap_eV": 3.833, "highest_filled_state_shares": {"O": 0.95, "Si": 0.02, "Hf": 0.03, "Al": 0.0, "Zr": 0.0}, "lowest_empty_state_shares": {"O": 0.39, "Si": 0.0, "Hf": 0.61, "Al": 0.0, "Zr": 0.0}, "threshold_shift_V": 0.655, "largest_force_left_eV_per_angstrom": 0.863, "dopants": {"Al": {"effective_coordination_number": 4.59, "oxygen_bond_angstrom": 1.826, "share_of_its_oxygens_on_Si": 0.41, "share_of_its_oxygens_on_Hf": 0.53}, "Zr": {"effective_coordination_number": 4.91, "oxygen_bond_angstrom": 2.074, "share_of_its_oxygens_on_Si": 0.6, "share_of_its_oxygens_on_Hf": 0.35}}, "Si_O_Si_bridges": 39, "oxygens_on_one_Si": 18, "O_O_bonds": 0}, "structure_from_the_learned_potentials": {"cell_angstrom": [10.5, 10.5, 29.0], "elements": "O Si O O O O O O O O O O O Si Si Si O O Si Si O O O O Si Si O Si Si O Si O Si O O O O Si O Si Si O O O Si O O O O O Si O O O O O O O Si O Si O Si O O Si Si Si Si O O O Hf O O Hf Hf O O O O O O O O O O O O Hf O O O Hf O Hf O O O O O O Hf O Hf O O Hf Hf Hf O O Hf O O O Hf Hf O O O O Hf O Hf Hf O Hf O Hf O Hf O O Hf Hf O O O Hf O O O Hf Al O Zr Zr Al Al O O O O Zr Al O Zr O O O O O O O O", "tags": "0110011100010000110011011111000110010011100000101001011000011110001100111112112222211121222111121121222111221121222211221121212211222112221112121111111111111111111111", "positions_angstrom": [[9.02, 7.674, 6.15], [9.582, 9.708, 14.251], [3.759, 7.613, 10.33], [6.569, 7.898, 8.76], [5.704, 0.952, 7.801], [5.267, 1.334, 12.007], [6.054, 7.748, 11.508], [2.304, 1.36, 10.241], [7.184, 9.766, 6.212], [5.627, 4.313, 5.584], [6.888, 3.154, 7.468], [5.766, 4.511, 15.602], [9.786, 10.264, 6.109], [10.114, 6.482, 6.488], [3.222, 9.884, 6.43], [6.782, 3.162, 5.84], [0.381, 9.905, 13.37], [1.506, 6.741, 13.995], [4.653, 4.762, 6.849], [9.652, 3.538, 6.124], [5.508, 5.715, 10.307], [1.243, 6.918, 10.815], [3.261, 10.345, 7.982], [5.868, 2.742, 9.886], [4.889, 5.851, 15.495], [2.236, 7.764, 9.856], [1.884, 9.363, 9.836], [2.652, 5.767, 13.463], [9.175, 4.836, 8.746], [6.327, 1.685, 5.35], [5.993, 0.391, 6.278], [7.647, 9.603, 10.531], [4.622, 10.318, 11.913], [0.166, 2.249, 5.983], [3.303, 5.57, 6.425], [9.342, 7.632, 10.311], [5.41, 5.811, 7.815], [2.508, 6.942, 6.842], [3.099, 10.122, 12.266], [4.736, 6.753, 11.275], [9.099, 9.194, 9.875], [2.224, 7.022, 8.434], [3.272, 8.268, 6.35], [9.987, 6.098, 8.08], [8.67, 9.215, 6.64], [1.891, 0.118, 5.808], [10.11, 10.222, 10.582], [4.352, 3.371, 7.686], [5.464, 3.784, 12.578], [10.084, 5.055, 5.678], [0.534, 0.724, 6.512], [9.899, 4.901, 10.209], [1.067, 7.062, 6.13], [5.73, 9.788, 13.067], [3.837, 6.384, 12.52], [8.748, 9.251, 8.262], [8.274, 3.358, 5.268], [9.363, 3.619, 7.708], [5.638, 2.512, 8.274], [3.152, 2.345, 13.7], [6.048, 2.743, 11.526], [5.087, 9.84, 10.406], [10.197, 6.373, 10.947], [4.597, 10.316, 5.71], [0.81, 0.624, 8.142], [6.348, 6.304, 9.015], [1.753, 3.021, 13.413], [6.31, 8.791, 10.211], [2.168, 0.381, 9.031], [7.698, 5.417, 9.01], [8.789, 1.708, 18.135], [2.0, 4.482, 12.714], [0.262, 8.011, 17.994], [8.969, 9.241, 18.029], [0.317, 9.093, 19.975], [2.038, 0.839, 23.299], [1.998, 10.382, 19.527], [9.389, 6.894, 19.01], [3.787, 7.238, 23.731], [3.787, 10.045, 23.671], [7.286, 10.047, 23.679], [7.289, 1.988, 23.73], [3.788, 4.795, 23.676], [7.198, 0.971, 20.12], [7.427, 3.624, 20.023], [4.005, 6.089, 19.561], [9.028, 4.842, 21.723], [6.442, 0.738, 17.784], [9.037, 7.563, 21.915], [9.037, 0.841, 23.301], [5.536, 10.09, 21.718], [3.931, 0.848, 19.322], [3.581, 5.177, 14.697], [5.61, 10.171, 19.542], [8.622, 2.396, 15.244], [2.038, 6.09, 23.304], [7.002, 6.089, 19.318], [5.617, 3.199, 18.385], [9.027, 10.091, 21.717], [6.26, 1.507, 14.683], [7.286, 4.798, 23.685], [5.537, 4.842, 21.722], [5.539, 0.84, 23.303], [9.098, 8.095, 14.183], [5.542, 4.753, 19.639], [3.707, 8.936, 20.062], [3.788, 1.986, 23.729], [0.289, 3.426, 22.203], [0.215, 2.576, 18.372], [2.177, 5.004, 19.632], [2.035, 4.837, 21.721], [10.436, 6.935, 16.367], [3.79, 8.676, 22.2], [2.039, 2.311, 21.912], [5.538, 7.563, 21.918], [2.035, 10.086, 21.716], [3.624, 7.675, 18.34], [8.88, 5.104, 19.589], [0.286, 10.045, 23.669], [0.289, 7.238, 23.729], [3.716, 3.628, 20.072], [9.441, 4.376, 17.766], [0.288, 8.675, 22.199], [0.184, 1.155, 19.849], [7.288, 3.431, 22.206], [8.979, 10.465, 19.662], [7.289, 7.239, 23.732], [3.789, 3.427, 22.203], [0.234, 3.941, 20.004], [4.863, 3.017, 14.557], [0.29, 1.986, 23.728], [9.036, 6.092, 23.306], [5.54, 2.313, 21.917], [7.351, 8.928, 20.068], [7.435, 7.815, 18.154], [5.539, 6.091, 23.307], [9.038, 2.315, 21.915], [0.287, 4.796, 23.674], [1.686, 6.694, 18.734], [3.591, 2.438, 18.053], [6.945, 9.272, 15.869], [2.038, 7.56, 21.914], [1.992, 3.808, 18.064], [7.287, 8.68, 22.203], [10.249, 6.642, 14.104], [9.585, 10.336, 15.73], [9.449, 3.351, 13.888], [6.891, 8.401, 14.176], [9.19, 5.649, 16.489], [7.084, 2.172, 18.802], [7.728, 6.566, 16.715], [0.749, 3.279, 14.688], [2.094, 9.067, 17.933], [9.814, 6.074, 12.466], [1.195, 0.277, 11.738], [6.817, 0.865, 13.111], [4.023, 2.339, 16.239], [7.724, 0.692, 16.12], [9.326, 5.185, 14.79], [4.308, 6.54, 16.843], [5.638, 6.983, 14.585], [8.164, 10.349, 13.647], [0.67, 2.153, 12.5], [7.53, 2.256, 12.153], [1.78, 1.32, 18.01], [5.511, 8.573, 18.24]]}, "structure_after_r2SCAN": {"cell_angstrom": [10.5, 10.5, 29.0], "elements": "O Si O O O O O O O O O O O Si Si Si O O Si Si O O O O Si Si O Si Si O Si O Si O O O O Si O Si Si O O O Si O O O O O Si O O O O O O O Si O Si O Si O O Si Si Si Si O O O Hf O O Hf Hf O O O O O O O O O O O O Hf O O O Hf O Hf O O O O O O Hf O Hf O O Hf Hf Hf O O Hf O O O Hf Hf O O O O Hf O Hf Hf O Hf O Hf O Hf O O Hf Hf O O O Hf O O O Hf Al O Zr Zr Al Al O O O O Zr Al O Zr O O O O O O O O", "tags": "0110011100010000110011011111000110010011100000101001011000011110001100111112112222211121222111121121222111221121222211221121212211222112221112121111111111111111111111", "positions_angstrom": [[9.02, 7.674, 6.15], [9.455, 9.62, 14.081], [3.77, 7.662, 10.292], [6.569, 7.898, 8.76], [5.704, 0.952, 7.801], [5.25, 1.368, 11.966], [6.016, 7.768, 11.534], [2.301, 1.381, 10.228], [7.184, 9.766, 6.212], [5.627, 4.313, 5.584], [6.888, 3.154, 7.468], [5.64, 4.594, 15.362], [9.786, 10.264, 6.109], [10.114, 6.482, 6.488], [3.222, 9.884, 6.43], [6.782, 3.162, 5.84], [0.268, 9.903, 13.251], [1.393, 6.816, 13.854], [4.653, 4.762, 6.849], [9.652, 3.538, 6.124], [5.505, 5.734, 10.308], [1.258, 6.933, 10.802], [3.261, 10.345, 7.982], [5.887, 2.758, 9.865], [4.64, 5.855, 15.446], [2.236, 7.784, 9.837], [1.872, 9.378, 9.834], [2.518, 5.826, 13.313], [9.175, 4.836, 8.746], [6.327, 1.685, 5.35], [5.993, 0.391, 6.278], [7.659, 9.576, 10.556], [4.595, 10.34, 11.865], [0.166, 2.249, 5.983], [3.303, 5.57, 6.425], [9.361, 7.627, 10.296], [5.41, 5.811, 7.815], [2.508, 6.942, 6.842], [3.076, 10.141, 12.22], [4.706, 6.774, 11.243], [9.1, 9.184, 9.862], [2.224, 7.022, 8.434], [3.272, 8.268, 6.35], [9.987, 6.098, 8.08], [8.67, 9.215, 6.64], [1.891, 0.118, 5.808], [10.106, 10.24, 10.538], [4.352, 3.371, 7.686], [5.348, 3.855, 12.445], [10.084, 5.055, 5.678], [0.534, 0.724, 6.512], [9.934, 4.88, 10.177], [1.067, 7.062, 6.13], [5.695, 9.833, 13.032], [3.779, 6.393, 12.455], [8.748, 9.251, 8.262], [8.274, 3.358, 5.268], [9.363, 3.619, 7.708], [5.638, 2.512, 8.274], [2.982, 2.4, 13.357], [6.02, 2.788, 11.481], [5.106, 9.868, 10.375], [10.221, 6.358, 10.897], [4.597, 10.316, 5.71], [0.81, 0.624, 8.142], [6.348, 6.304, 9.015], [1.608, 3.157, 13.134], [6.312, 8.791, 10.214], [2.168, 0.381, 9.031], [7.698, 5.417, 9.01], [8.174, 2.128, 17.754], [1.931, 4.596, 12.441], [-0.301, 8.505, 17.336], [8.314, 9.832, 17.592], [-0.294, 9.52, 19.403], [1.41, 1.305, 22.778], [1.382, 10.782, 19.002], [8.757, 7.363, 18.327], [3.159, 7.704, 23.21], [3.159, 10.511, 23.151], [6.658, 10.513, 23.158], [6.661, 2.454, 23.209], [3.16, 5.262, 23.156], [6.563, 1.463, 19.712], [6.778, 4.133, 19.504], [3.28, 6.614, 19.393], [8.4, 5.308, 21.202], [5.929, 1.073, 17.389], [8.408, 8.03, 21.394], [8.409, 1.308, 22.781], [4.908, 10.556, 21.197], [3.309, 1.272, 18.886], [3.352, 5.186, 14.613], [5.017, 10.61, 19.024], [8.832, 2.224, 15.112], [1.41, 6.556, 22.783], [6.398, 6.558, 18.697], [4.968, 3.583, 17.952], [8.399, 10.557, 21.196], [6.146, 1.677, 14.593], [6.658, 5.264, 23.164], [4.909, 5.308, 21.201], [4.911, 1.307, 22.782], [8.842, 8.096, 13.796], [4.858, 5.298, 19.0], [3.074, 9.355, 19.557], [3.159, 2.452, 23.208], [-0.34, 3.893, 21.682], [-0.386, 3.02, 17.892], [1.514, 5.446, 19.124], [1.407, 5.304, 21.2], [10.05, 7.07, 15.874], [3.162, 9.142, 21.68], [1.41, 2.778, 21.391], [4.91, 8.029, 21.397], [1.407, 10.553, 21.195], [3.045, 8.034, 17.976], [8.228, 5.608, 19.1], [-0.343, 10.512, 23.148], [-0.34, 7.704, 23.208], [3.073, 4.097, 19.525], [8.758, 4.74, 17.368], [-0.34, 9.141, 21.678], [-0.4, 1.619, 19.393], [6.66, 3.898, 21.685], [8.356, 10.994, 19.229], [6.661, 7.706, 23.211], [3.16, 3.893, 21.682], [-0.387, 4.417, 19.517], [4.655, 3.107, 14.338], [-0.339, 2.453, 23.207], [8.408, 6.558, 22.786], [4.912, 2.78, 21.396], [6.724, 9.369, 19.539], [6.838, 8.317, 17.576], [4.911, 6.557, 22.786], [8.41, 2.781, 21.394], [-0.342, 5.262, 23.154], [1.105, 7.099, 18.125], [2.957, 2.828, 17.626], [6.625, 9.423, 15.763], [1.41, 8.027, 21.393], [1.35, 4.211, 17.566], [6.659, 9.147, 21.682], [10.116, 6.656, 14.007], [9.616, 9.903, 15.664], [9.314, 3.402, 13.689], [6.664, 8.295, 14.193], [8.671, 5.948, 16.086], [6.437, 2.62, 18.352], [7.32, 7.086, 16.02], [0.638, 3.576, 14.391], [1.571, 9.456, 17.436], [9.818, 5.996, 12.389], [1.154, 0.324, 11.704], [6.738, 0.909, 13.093], [3.587, 2.546, 15.903], [7.533, 0.792, 15.974], [8.947, 5.192, 14.541], [4.174, 6.28, 16.994], [5.141, 7.163, 14.602], [8.08, 10.499, 13.791], [0.486, 2.227, 12.343], [7.492, 2.334, 12.172], [1.155, 1.708, 17.511], [4.868, 8.962, 17.75]]}, "run_times": ["melt and quench of 2 cells with the learned potential PET-MAD, 64 runs (166 atoms): 2,160 to 4,729 s each on 4 vCPUs (Intel Xeon).", "r²SCAN relaxation, 128 runs (166 atoms): 83 to 837 s each on 16 vCPUs (AMD EPYC, Intel Xeon).", "HSE06 single point, 4 runs (166 atoms): 379 to 714 s each on 16 vCPUs (AMD EPYC, Intel Xeon)."]}